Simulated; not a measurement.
{"formula": "Na2HPO4·H2O", "space_group": "P-1", "property": "spin–orbit splittings at the band edges", "method": {"name": "r²SCAN with spin–orbit coupling", "program": "dft", "known_error": "In our tests on 11 semiconductors with no atom heavier than tellurium, r²SCAN's split-off energies were typically 5% under the measured ones (in Carrier and Wei, arXiv:cond-mat/0403409), while its gaps are usually too narrow, and its spin splittings have had only one test against measurement (Sakano et al., arXiv:1205.3005)."}, "notes": ["The bands, and so the gap, were made self-consistent with spin–orbit coupling, with no atom moved.", "The crystal has an inversion, which with time reversal keeps every level twofold, so no band's spins are split.", "Coordinates of k are in the reciprocal axes of the conventional cell.", "The remaining notes are on the crystal's structure and ground state.", "The gap in r²SCAN is typically 20 to 30% too narrow, by our tests."], "values": {"r²SCAN_gap_without_the_coupling_eV": 5.7, "r²SCAN_gap_with_the_coupling_eV": 5.7, "valence_top_at": "near k = (0.21, 0.25, −0.21)", "conduction_bottom_at": "Γ", "valence_spin_splitting_meV": 0, "valence_spin_splitting_coefficient_α_eV_Å": 0, "conduction_spin_splitting_meV": 0, "conduction_spin_splitting_coefficient_α_eV_Å": 0}, "structure": {"cell": {"a": 5.547, "b": 5.689, "c": 7.894, "alpha": 103.38, "beta": 107.89, "gamma": 102.33}, "sites": [["Na", "2i", 0.0166, 0.1647, 0.2147], ["Na", "2i", 0.2329, 0.7771, 0.4301], ["H", "2i", 0.2505, 0.3623, 0.9437], ["H", "2i", 0.3007, 0.7829, 0.1156], ["H", "2i", 0.4454, 0.0719, 0.1589], ["P", "2i", 0.3695, 0.4151, 0.7057], ["O", "2i", 0.2048, 0.2682, 0.8084], ["O", "2i", 0.2715, 0.9414, 0.0992], ["O", "2i", 0.2707, 0.6413, 0.6883], ["O", "2i", 0.3038, 0.2142, 0.5203], ["O", "2i", 0.3323, 0.5058, 0.1715]], "relaxed_in": "r²SCAN", "starting_structure": "a calculated one from the Materials Project"}, "ground_state": {"method": "r²SCAN", "program": "dft", "energy_above_hull_meV_per_atom": 0, "magnetic_order": "none"}, "notes_on_the_results": {"notes": ["Without the coupling, neither edge is a threefold level that lies clear of the other bands, so no split-off energy is given."]}, "run_times": {"this_property": ["r²SCAN+SOC single point with band energies (22 atoms, 48 k-points, with a search for the band edges over many further k-points): 17 s on 16 vCPUs (AMD EPYC)."]}}